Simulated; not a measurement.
{"formula": "Co6Ge2C", "space_group": "P4/mmm", "property": "band gap", "method": {"name": "HSE06, without phonons or spin–orbit coupling", "program": "dft", "known_error": "In our tests HSE06 closed several narrow gaps, of up to 0.3 eV, and an optical one of 0.75 eV. A zero can also be false where the real crystal has a lower symmetry."}, "notes": ["The remaining notes are on the crystal's structure and ground state.", "r²SCAN puts the magnetic metals Cr, Fe and Co too low in energy beside many of their compounds, so one that has been made can seem unstable, most of all where that element is among its competing phases.", "r²SCAN can give a metal moments that are too large, or that the real one lacks, and can choose the wrong order."], "caution": "The crystal's structure or ground state is in some doubt; see the notes after the results.", "values": {"band_gap_eV": 0.0}, "structure": {"cell": {"a": 3.69, "c": 7.178}, "sites": [["Co", "2e", 0, 0.5, 0.5], ["Co", "2f", 0, 0.5, 0], ["Co", "2g", 0, 0, 0.259], ["Ge", "2h", 0.5, 0.5, 0.2552], ["C", "1a", 0, 0, 0]], "relaxed_in": "r²SCAN", "starting_structure": "a calculated one from the Alexandria database"}, "ground_state": {"method": "r²SCAN", "program": "dft", "energy_above_hull_meV_per_atom": 173, "band_gap_eV": 0.0, "magnetic_order": "ferrimagnetic", "kind_of_order_is_decided_in_this_method": false}, "notes_on_the_results": {"notes": ["Neither spin has a gap at the Fermi level in HSE06.", "HSE06's result is from a start with a U on the d or f orbitals (but none in the result), which ends 14 meV per atom below the usual start, with no atom moved.", "The remaining notes are on the crystal's structure and ground state.", "The magnetic order is undecided, since the lowest states are too close to rank with confidence."]}, "run_times": {"this_property": ["HSE06 single point with band energies, 2 runs (9 atoms, 144 k-points, bands at 11 k-points, spin-polarised): 36 to 37 s each on 16 vCPUs (AMD EPYC).", "HSE06 single point (9 atoms, 144 k-points, spin-polarised): 27 s on 16 vCPUs (AMD EPYC).", "Together these used 27 vCPU-minutes."]}}